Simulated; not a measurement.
{"formula": "Rb4CaBr6", "space_group": "R-3c", "property": "Seebeck coefficient against doping and temperature", "of": {"carriers": "holes"}, "method": {"name": "Boltzmann equation at a constant relaxation time, on r²SCAN's bands with spin–orbit coupling and without rVV10", "program": "The DFT code and BoltzTraP2 26.3.1", "known_error": "In our only tests with gaps over 1 eV in r²SCAN, on three oxides and TiCoSb, whose gaps reach 2.2 eV, it fell short of all 14 measured coefficients, typically by a third. Our checks add no k-points between the lines that a note describes, so a value can occasionally be off by several times what they show, above all where many bands cross near an edge, as in a supercell."}, "notes": ["Each mass is that of one parabolic band with as many holes and the same conductivity or Seebeck coefficient.", "The values without an axis are for grains of all orientations side by side.", "While one sign of carrier conducts, the coefficient depends on how the relaxation time changes with energy, and not on its length. The second set of values has scattering in proportion to the density of states, which in doped crystals missed measurements by more, nearly always falling short, and sometimes had the wrong sign.", "Doping only moves the Fermi level in the static crystal's bands, which is crude at 10²¹ per cm³. Phonon drag and polarons are left out, and whether the crystal can be so doped or so heated isn't calculated.", "The remaining notes are on the crystal's structure and ground state.", "The gap of a halide in r²SCAN+rVV10 is typically 25 to 35% too narrow, by our tests."], "caution": "Some of these results are doubtful; see the notes after them.", "values": {"net_doping_per_cm3": [1e+18, 1e+19, 1e+20, 1e+21], "seebeck_coefficient_microvolt_per_K": {"300 K": [629, 432, 242, 89], "600 K": [743, 544, 348, 162], "900 K": [795, 596, 398, 205]}, "seebeck_coefficient_with_scattering_by_density_of_states_microvolt_per_K": {"300 K": [545, 348, 154, -9], "600 K": [666, 467, 270, 85], "900 K": [730, 532, 334, 144]}, "seebeck_coefficient_by_axis_microvolt_per_K": {"a": {"300 K": [624, 427, 237, 90], "600 K": [743, 545, 349, 165], "900 K": [796, 598, 400, 208]}, "c": {"300 K": [650, 452, 260, 86], "600 K": [740, 541, 343, 151], "900 K": [788, 590, 392, 197]}}, "conductivity_over_relaxation_time_1e18_per_ohm_m_s": {"300 K": [0.0042, 0.041, 0.37, 2.0], "600 K": [0.0016, 0.016, 0.15, 1.2], "900 K": [0.001, 0.01, 0.099, 0.86]}, "conductivity_over_relaxation_time_by_axis_1e18_per_ohm_m_s": {"a": {"300 K": [0.005, 0.049, 0.44, 2.2], "600 K": [0.0019, 0.019, 0.18, 1.4], "900 K": [0.0012, 0.012, 0.12, 1.0]}, "c": {"300 K": [0.0025, 0.025, 0.23, 1.4], "600 K": [0.001, 0.01, 0.099, 0.77], "900 K": [0.00062, 0.0062, 0.061, 0.53]}}, "fermi_level_below_the_valence_band_top_eV": {"300 K": [-0.13, -0.07, -0.01, 0.06], "600 K": [-0.35, -0.23, -0.11, 0.02], "900 K": [-0.59, -0.41, -0.23, -0.04]}, "conductivity_mass_in_electron_masses": {"300 K": [6.8, 6.9, 7.7, 14], "600 K": [18, 18, 18, 23], "900 K": [28, 28, 28, 33]}, "seebeck_mass_in_electron_masses": {"300 K": [2.9, 2.9, 2.9, 3.1], "600 K": [3.4, 3.4, 3.4, 3.4], "900 K": [3.4, 3.4, 3.4, 3.4]}, "highest_power_factor_over_relaxation_time_1e10_W_per_m_K2_s": {"300 K": 2.4, "600 K": 3.2, "900 K": 3.6}, "doping_at_that_power_factor_per_cm3": {"300 K": 2e+20, "600 K": 7e+20, "900 K": 1e+21}, "seebeck_coefficient_at_that_power_factor_microvolt_per_K": {"300 K": 179, "600 K": 188, "900 K": 205}, "gap_of_these_bands_eV": 4.88}, "structure": {"cell": {"a": 13.056, "c": 16.322}, "sites": [["Rb", "6a", 0, 0, 0.25], ["Rb", "18e", 0.3762, 0, 0.25], ["Ca", "6b", 0, 0, 0], ["Br", "36f", 0.0306, 0.1936, 0.3975]], "relaxed_in": "r²SCAN+rVV10", "starting_structure": "a calculated one from the Materials Cloud three-dimensional crystals database, as copied in the data set Massive Atomic Diversity"}, "ground_state": {"method": "r²SCAN+rVV10", "program": "dft", "energy_above_hull_meV_per_atom": 0, "magnetic_order": "none"}, "notes_on_the_results": {"notes": ["The holes are so heavy that they may hop rather than move in bands, which the calculation assumes.", "The bands have a gap of 4.88 eV, against a gap of 5.03 eV without spin–orbit coupling. Without spin–orbit coupling the ground state has a narrower gap, of 4.91 eV, but these bands' own was kept.", "Within 0.3 eV of their top, the valence bands have maxima at Γ (one valley), at Γ (one valley, 0.09 eV lower), at the zone-boundary point k = (0, 0.5, 1) (one valley, 0.10 eV lower), at the zone-boundary point k = (0, 0, 1.5) (one valley, 0.16 eV lower) and further off at other points. Here k is in the reciprocal axes of the conventional cell. Valleys with a barrier of under 15 meV between them count as one. Where two bands cross, the interpolation can make the crossing look like a valley.", "The sums count the calculated bands' states within 1.2 eV of the band edges, with BoltzTraP2's limit on the Fermi function's argument (fd._FD_XMAX) set to 60. For the second set, our script finds the mean squared velocity at each energy in bins of 0.005 meV, on up to eight randomly shifted k-meshes.", "BoltzTraP2 interpolated the bands from 213 k-points that symmetry leaves distinct, and misses further points near the edges by about 1 meV. The crystal's lattice planes lie up to 9.3 Å apart, so each k-point near a band edge was put on a line of 12 across the zone, at right angles to those planes. As a check, the sums were repeated with lines of half as many, with other random shifts. That changes the given tables of Seebeck coefficients and conductivities by 3% or less, with a coefficient's size taken as at least 86 μV/K and at most 500.", "The highest power factor is sought among the dopings of 10¹⁷ to 10²¹ per cm³ that give the coefficient the carriers' own sign, and leave the Fermi level within 0.5 eV of the gap. At 900 K it is still rising at one of those limits."]}, "run_times": {"this_property": ["r²SCAN single point, 2 runs (22 atoms): 14 s (3×3×3 k-mesh) and 28 s (54 k-points) on 4 vCPUs (AMD EPYC).", "r²SCAN single point with band energies, 2 runs (22 atoms, 3×3×3 k-mesh): 11 s (bands at 12 k-points) and 18 s (bands at 24 k-points) on 16 vCPUs (AMD EPYC).", "r²SCAN+SOC single point with band energies, 3 runs (22 atoms, 3×3×3 k-mesh): from 50 s (bands at 12 k-points) to 95 s (bands at 40 k-points) on 16 vCPUs (Intel Xeon), summing to 3.5 min.", "r²SCAN+SOC single point with band energies (22 atoms, 3×3×3 k-mesh, bands at 169 k-points): 14 min on 16 vCPUs (Intel Xeon).", "BoltzTraP2, band interpolation and Boltzmann transport, 2 runs (22 atoms, 31 bands): 22 s (213 irreducible k-points) and 22 s (147 irreducible k-points) on 4 vCPUs (AMD EPYC).", "BoltzTraP2, band interpolation and search for valleys (22 atoms, 31 bands, 50 irreducible k-points): 2 s on 4 vCPUs (AMD EPYC).", "Together these used 4.8 vCPU-hours."]}}